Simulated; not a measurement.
{"film": "amorphous In–Sn–Zn oxide (In:Sn:Zn = 4:1:1)", "defect": "a proton", "series": "Protons in whole cells of amorphous oxides, from film to film", "method": "Plane-wave PAW DFT in our DFT code, at the one k-point (¼, ¼, ¼) and at the film's own fixed lattice. r²SCAN found the structures, with the middle of a smooth cutoff at 330 eV in the searches and then at 540 eV. HSE06, DD-PBE0 and HISS are single points at those structures, at 510 eV. DD-PBE0 has 1/ε∞ = 0.248 of exact exchange, by the film's calculated ε∞, and HISS is a double range-separated hybrid. An even number of electrons was relaxed without spin, and then tested for a lower magnetic state in r²SCAN, but not in the hybrids. \"HSE06, relaxed\" has each structure converged again in HSE06. The search alone was at the k-point (½, ½, ½). A site is named by the metals about its O in the perfect film. The proton was relaxed from three starts on every O, and from more on the lower ones, with no anneal of the film. The hydride was relaxed in holes throughout the cell, and again about the lowest. A minimum or a hop wasn't kept if its atoms that move over 0.5 Å are 20 or more, and form a chain across the cell, and so join their own images. A glass can relax for good when it's disturbed. So at low or limiting minima the defect was undone and the film relaxed, and any gain of over 0.05 eV was added back there, and at each minimum that is nearer to that film than to the first. That test can miss a gain, so a low site may still owe some of its depth to one. It can also find a gain that a form hadn't taken, which puts that form too high. At −1, H was also searched throughout the cell as a hydroxyl beside two electrons that metals trap, mostly by drawing two metals together as the O between them made way, or by making room for a lone pair on any Sn, Sb or Ge. That search was at (¼, ¼, ¼), and passed over any form whose undoing left the glass itself lower. Each such form has its own correction for images. It had no hops, so how fast it arises is unknown. Hops between those minima were then tried in rounds, the likeliest to carry the flow first, by nudged elastic bands or from guessed saddles, and each saddle was converged and relaxed down both sides. It gets the lesser of their gains, and lies no lower than either. A converged elastic band also joins its own ends, at its top, and a low one that failed to was run longer, with twice the images. A band can step over a narrow saddle or a gain, or pass through a minimum or a hop that spans the cell, and so may join its ends too low. The search paired only minima whose O lie within 3.5 Å in the perfect film, and tried at most two hops between two O. But the film can shift two O together, so a last stage also allowed pairs whose O lie further apart, and any hop that was guessed to be low. It tried those that were likely to lower the way across, in up to six rounds. The long-range barrier is the top of the lowest way that was found from a site to its own periodic image, over the cell's lowest site, without the zero-point energy. The diffusivity D is that of one defect in equilibrium on the whole periodic network, as the mean of three axes. The search aims at the lowest way in any direction, so D is often that of one channel, which repeats from cell to cell. Rates are from harmonic transition-state theory with quantum modes and no thermal expansion, times Skodje and Truhlar's tunnelling factor for a parabolic barrier. A prefactor is one saddle's rate divided by exp(−barrier/kT), so it includes the zero-point energy, which the barrier leaves out. Every method's rate has r²SCAN's prefactor, in which any other mode within 15 cm⁻¹ of zero counts as 15. The modes are the whole cell's, at the search's settings. A site's share of the time includes its vibrations' free energy, and a rate from the lowest site counts only for that site's share. Only the sites and saddles that matter most were converged at 540 eV, and have their own hybrids and modes. The rest keep the search's energies, moved as those moved on average, though a hybrid can reorder them by a few tenths of an eV. A step's free energy is never taken as lower than that of either end. Where unconverged minima more than halved D in that way, the weightiest were converged too. A missed hop would make D too low, and a missed deeper site too high. A real film also has rarer and deeper sites than one cell, and other defects that trap, so fewer defects should move more slowly there. A formation energy has the Fermi level at the same method's conduction edge, with the atoms at rest, counts O from ½O₂ and H from ½H₂, and has Kumagai and Oba's correction for a charge's images, as the mean over the cell's converged structures at that charge. The level is the Fermi level at which the lowest forms that were found at the two charges tie, wherever they lie in the cell. It's counted from that edge, so one in the gap is negative. D at the edge is for the Fermi level at the conduction edge, if the proton freely becomes the cell's lowest hydride or, where that was searched, its lowest hydroxyl beside two trapped electrons, which are assumed not to move. It counts H's own three modes in each. A hydride can in fact hop, which may raise it by several decades where the (+1/−1) level is in the gap, while a lower form at −1 would lower it. A metal counts as bonded to O and to H within 2.65 and 2.45 Å for In, 2.6 and 2.35 Å for Sn and 2.5 and 2.25 Å for Zn. A bond to O is broken or made if it passes that by 0.15 Å on both sides.", "film's_making": "The film is modelled by 6 cubic and periodic cells of 150 atoms, with no surface and no hydrogen of their own. They're fully oxidised (In at +3, Sn at +4, Zn at +2), so no cation dopes them, and they have no carriers. A learned potential cooled each from a melt, at 30 K/ps from 1,900 to 700 K, at no pressure. Its cations began mixed at random, and cells so small can't show whether they would separate. r²SCAN relaxed the cells to zero pressure, though a cube keeps a shear stress, mostly of 1 to 2 GPa, and aged them: it put a vacancy (neutral, and +2) or a proton at each O, or a hydride beside each metal atom, relaxed, undid that and relaxed again, and kept forms that were over 0.04 eV lower with no O–O or metal–metal bond. A wider search can still find lower ones. A sputtered or ALD film isn't made so, and its structure may differ.", "known_errors": "The following tests are of the same methods in amorphous In–Ga–Zn oxides, and not in this film. In six cells of different compositions, r²SCAN's search went on with more starts at every O and about 70% more hops, but within its limits on which minima it pairs. That moved the barrier by at most 0.04 eV (3%), and D at 300 °C by at most 0.4 of a decade. An anneal by a learned potential, of 32 ps at up to 900 K, then led to a deeper site in two, by 0.12 and 0.18 eV (9 and 15% of the barrier, and about a decade in D), or in all six, by up to 0.5, if changes that span the cell count. In 14 cells the lowest site and the two weightiest saddles were converged again in a cell eight times as large, in r²SCAN at the lower cutoff and with no new search. The heights of 27 saddles moved by 0.12 eV (root mean square; 9% of the mean barrier), and by up to 0.3, while 1 didn't converge. None of those cells was of lowered density. Some of a site's depth in a hybrid may be a gain of the film's that r²SCAN lacks. The remaining tests were of single hops in such films. At the full cutoff and with opposite finite differences, 12 hops' r²SCAN prefactors moved by 0.08 of a decade (root mean square; 20%), but the harmonic approximation itself wasn't tested. At the same structures, 31 r²SCAN barriers differed in VASP by 0.05 eV (root mean square; 6%). Against the RPA at the same structures, 36 barriers of defects with H were on average 12% lower in r²SCAN, and 7 to 8% in HSE06 and DD-PBE0, while HISS's scattered by 12%. For 24 of bare vacancies, the root mean square difference was 5% in HSE06 and DD-PBE0, 10% in r²SCAN and 14% in HISS.", "lab_check": "Nothing that this method gives for defects in this film has been checked against measurements. Against six measured amorphous oxides with Sn or Mg, HSE06's gaps were on average 31% too narrow, and HISS's and DD-PBE0's 12 and 15% off (root mean squares). What follows is of the same method in oxides of In, Ga and Zn alone. For H⁺ in crystalline In₂O₃, HSE06's diffusivity at 450 °C was 6 times the measured one, within our bar of 30 times, but its activation energy was 44% (0.21 eV) too high, which misses our bar of 25%. In amorphous InGaZnO₄, HSE06's diffusivity (a geometric mean of eight cells) was off from four measured ones by a factor of 12 (from the logarithms' root mean square), within the bar of 30, being about 12 times too low at 100 °C and 19 times too high at 400. Its activation energy was 54% (0.44 eV) over the slope through those four, which misses the bar of 25%, and the other methods' were 46 to 68% over. The search was widened after the first comparison, in which HSE06 had a factor of 14 and 61%. The four are from one study, by way of a later paper's figure, of films rich in H whose ratio we took to be 1:1:1, and don't lie on one line: deuterium's slope up to 200 °C is 0.89 eV, and H's from 300 °C is 1.29. In crystalline ZnO, where we set no bar as measured slopes disagree, HSE06's diffusivity at 300 °C was about 85 times two measured ones, which traps may lower. Models of films' anneals and transistors' drift that were built on like calculations have missed their tests against measurements.", "cell": {"name": "cell 5", "atoms": "In40 Sn10 Zn10 O90", "side_Å": 12.62, "film's_density_g/cm³": 6.72, "defects_per_cm³": "5e+20"}, "search": "408 relaxations and 365 tried hops (5 of them in the last stage) gave 347 minima and 301 saddles that were kept. Of those, 6 sites and 15 tops were converged at 540 eV and kept, which in r²SCAN at 300 °C have 93% of the defect's time and 73% of the resistance. The main ones are given.", "lowest_sites": [{"site": "O 121 (In2Zn)", "hydrogen": [{"nearest_O_Å": 1.016, "next_O_Å": 1.58, "between_those_O_Å": 2.58, "nearest_O's_metals": "Zn at 2.04 Å (4 O), In at 2.21 Å (5 O), In at 2.30 Å (6 O)", "Bader_charge_e": 0.62}], "film's_change": {"furthest_move": "O by 0.94 Å", "move_over_0.5_Å": "2 O and 1 Zn", "bonds_broken": "1 In–O and 1 Zn–O", "bonds_made": "1 In–O and 1 Zn–O"}, "over_the_lowest_eV": {"r²SCAN": 0.0, "HSE06": 0.0, "DD-PBE0": 0.0, "HISS": 0.0, "HSE06, relaxed": 0.0}, "share_of_the_defect's_time_in_r²SCAN": {"100 °C": "68%", "400 °C": "21%"}}, {"site": "O 84 (In3)", "hydrogen": [{"nearest_O_Å": 1.042, "next_O_Å": 1.51, "between_those_O_Å": 2.54, "nearest_O's_metals": "In at 2.13 Å (5 O), In at 2.26 Å (5 O), In at 2.35 Å (6 O)", "Bader_charge_e": 0.63}], "film's_change": {"furthest_move": "O by 0.90 Å", "move_over_0.5_Å": "2 O and 1 Zn", "bonds_broken": "1 In–O and 1 Zn–O", "bonds_made": "1 In–O and 1 Zn–O"}, "over_the_lowest_eV": {"r²SCAN": 0.11, "HSE06": 0.12, "DD-PBE0": 0.12, "HISS": 0.13, "HSE06, relaxed": 0.11}, "share_of_the_defect's_time_in_r²SCAN": {"100 °C": "11%", "400 °C": "11%"}}], "lowest_way_across_in_r²SCAN": {"steps": 21, "sites": "O 72 (In2Sn), O 94 (InSnZn), O 83 (In2Sn), O 61 (Sn3), O 132 (In3), O 118 (In2Sn), O 117 (In3), O 125 (In3Sn), O 74 (In3), O 112 (In2Sn), O 129 (In4), O 114 (In2Sn), O 72 (In2Sn)"}, "limiting_steps": [{"step": "the proton moves to another O", "top": "a saddle", "sites": ["In3", "In2Sn"], "H_moves_Å": 3.73, "film's_change": {"furthest_move": "O by 0.65 Å", "move_over_0.5_Å": "2 O and 1 In", "bonds_broken": "2 In–O", "bonds_made": "2 In–O and 1 Zn–O"}, "hydrogen": [{"nearest_O_Å": 1.164, "next_O_Å": 1.27, "between_those_O_Å": 2.39, "nearest_O's_metals": "Sn at 2.03 Å (6 O), In at 2.26 Å (6 O), In at 2.49 Å (5 O)", "Bader_charge_e": 0.59}], "atoms_within_3.5_Å_of_the_moving_H_xyz": "H 0.00 0.00 0.00; O 0.26 0.88 0.71; O -0.35 -0.58 -1.08; In -0.99 1.64 -1.01; O 0.47 -1.77 1.50; Sn -0.50 -0.04 2.36; In 2.27 0.93 -0.76; In 1.02 -2.45 -0.44; O -2.21 -0.70 1.54; O 1.01 2.10 -1.89; O 2.44 -1.17 -1.48; In -1.87 -1.92 -1.54; O -2.60 1.88 0.34; O 3.27 0.45 0.93", "imaginary_wavenumber_cm⁻¹": 657, "over_the_lowest_site_eV": {"r²SCAN": 1.34, "HSE06": 1.32, "DD-PBE0": 1.33, "HISS": 1.34, "HSE06, relaxed": 1.32}, "prefactor_from_r²SCAN's_lowest_site_THz": {"100 °C": 750.0, "200 °C": 400.0, "300 °C": 270.0, "400 °C": 210.0}, "share_of_the_network's_resistance_in_r²SCAN": {"100 °C": "22%", "400 °C": "8%"}}, {"step": "the proton moves to another O", "top": "a saddle", "sites": ["In3", "In2Sn2"], "H_moves_Å": 2.93, "film's_change": {"furthest_move": "O by 0.49 Å", "bonds_broken": "1 In–O and 1 Sn–O"}, "hydrogen": [{"nearest_O_Å": 1.233, "next_O_Å": 1.25, "between_those_O_Å": 2.48, "nearest_O's_metals": "In at 2.10 Å (5 O), In at 2.19 Å (5 O), In at 2.29 Å (6 O)", "Bader_charge_e": 0.6}], "atoms_within_3.5_Å_of_the_moving_H_xyz": "H 0.00 0.00 0.00; O -0.51 -0.09 1.12; O 0.62 0.13 -1.07; In 1.10 1.12 1.69; O -1.47 -1.46 -1.18; Sn 0.47 -2.03 -1.45; O -1.85 1.53 -1.10; In -2.56 0.41 0.54; O 0.94 -2.46 0.49; Sn -0.86 0.46 -2.52; O 2.89 0.26 0.64; In -0.40 -2.08 2.25; O 0.71 2.94 0.84; In 2.84 0.78 -1.56", "imaginary_wavenumber_cm⁻¹": 1036, "over_the_lowest_site_eV": {"r²SCAN": 1.47, "HSE06": 1.53, "DD-PBE0": 1.54, "HISS": 1.7, "HSE06, relaxed": 1.53}, "prefactor_from_r²SCAN's_lowest_site_THz": {"100 °C": 5300.0, "200 °C": 1900.0, "300 °C": 1100.0, "400 °C": 760.0}, "share_of_the_network's_resistance_in_r²SCAN": {"100 °C": "19%", "400 °C": "18%"}}, {"step": "the proton turns on its O", "top": "a saddle", "sites": ["In2Sn"], "H_moves_Å": 3.12, "film's_change": {"furthest_move": "O by 1.24 Å", "move_over_0.5_Å": "2 O"}, "hydrogen": [{"nearest_O_Å": 0.972, "next_O_Å": 1.68, "between_those_O_Å": 2.52, "nearest_O's_metals": "Sn at 2.02 Å (6 O), In at 2.17 Å (5 O)", "Bader_charge_e": 0.56}], "atoms_within_3.5_Å_of_the_moving_H_xyz": "H 0.00 0.00 0.00; O -0.55 -0.46 0.66; O 1.52 0.69 -0.21; In 1.47 -1.02 1.23; In 0.19 1.84 -1.33; Sn -2.31 0.55 0.63; O -1.77 1.92 -0.76; O -2.70 -0.87 -0.83; O 2.35 -2.29 -0.15; O 0.44 -2.41 2.29; O 0.34 0.29 3.36", "imaginary_wavenumber_cm⁻¹": 472, "over_the_lowest_site_eV": {"r²SCAN": 1.36, "HSE06": 1.3, "DD-PBE0": 1.31, "HISS": 1.29, "HSE06, relaxed": 1.3}, "prefactor_from_r²SCAN's_lowest_site_THz": {"100 °C": 77.0, "200 °C": 82.0, "300 °C": 87.0, "400 °C": 93.0}, "share_of_the_network's_resistance_in_r²SCAN": {"100 °C": "7%", "400 °C": "11%"}, "sets_the_barrier_in": ["r²SCAN"]}, {"step": "the film rearranges about the defect", "top": "a saddle", "sites": ["In3"], "H_moves_Å": 0.64, "film's_change": {"furthest_move": "In by 1.03 Å", "move_over_0.5_Å": "1 In and 2 O", "bonds_broken": "3 In–O and 1 Zn–O", "bonds_made": "2 In–O and 1 Zn–O"}, "hydrogen": [{"nearest_O_Å": 0.985, "next_O_Å": 1.86, "between_those_O_Å": 2.57, "nearest_O's_metals": "In at 2.16 Å (5 O), In at 2.24 Å (5 O), In at 2.46 Å (6 O)", "Bader_charge_e": 0.57}], "atoms_within_3.5_Å_of_the_moving_H_xyz": "H 0.00 0.00 0.00; O 0.47 0.07 -0.86; O -0.71 -1.54 0.76; In 1.78 -1.23 0.27; In -1.64 -1.14 -1.22; O 1.58 0.44 1.68; In -0.29 2.17 -0.90; O -2.05 1.04 -0.91; O 1.74 2.72 -0.34; O 1.28 -3.19 -0.37", "imaginary_wavenumber_cm⁻¹": 67, "over_the_lowest_site_eV": {"r²SCAN": 1.42, "HSE06": 1.42, "DD-PBE0": 1.42, "HISS": 1.45, "HSE06, relaxed": 1.41}, "prefactor_from_r²SCAN's_lowest_site_THz": {"100 °C": 50.0, "200 °C": 58.0, "300 °C": 64.0, "400 °C": 69.0}, "share_of_the_network's_resistance_in_r²SCAN": {"100 °C": "0%", "400 °C": "0%"}, "sets_the_barrier_in": ["HSE06", "DD-PBE0", "HISS", "HSE06, relaxed"]}], "long-range_barrier_eV": {"r²SCAN": 1.36, "HSE06": 1.42, "DD-PBE0": 1.42, "HISS": 1.46, "HSE06, relaxed": 1.41}, "its_range_across_methods": {"eV": 0.1, "percent_of_their_mean": 7}, "that_barrier_plus_the_lowest_site's_formation_energy_eV": {"r²SCAN": -0.45, "HSE06": -0.28, "DD-PBE0": 0.02, "HISS": 0.07, "HSE06, relaxed": -0.24}, "level_(+1/−1)_between_the_lowest_forms,_with_H⁻_alone_at_−1,_from_the_conduction_edge_eV": {"r²SCAN": 1.45, "HSE06": 1.35, "DD-PBE0": 1.05, "HISS": 0.99, "HSE06, relaxed": 1.32}, "that_level_with_the_lower_of_H⁻_and_a_hydroxyl_beside_two_trapped_electrons_eV": {"r²SCAN": 1.03, "HSE06": 0.94, "DD-PBE0": 0.65, "HISS": 0.67, "HSE06, relaxed": 0.9}, "methods_agree_on_that_one's_sign": true, "note_on_it": "In r²SCAN it rests on a shallow trap, whose electrons the band may take in a larger cell.", "diffusivity": {"100 °C": {"log10_of_D_in_cm²/s": {"r²SCAN": -17.8, "HSE06": -17.8, "DD-PBE0": -17.9, "HISS": -18.8, "HSE06, relaxed": -17.8}, "range_in_decades": 1.0, "log10_of_D_at_the_edge": "the same", "proton's_over_deuteron's_in_r²SCAN": 2.7}, "200 °C": {"log10_of_D_in_cm²/s": {"r²SCAN": -14.3, "HSE06": -14.3, "DD-PBE0": -14.3, "HISS": -15.0, "HSE06, relaxed": -14.3}, "range_in_decades": 0.8, "log10_of_D_at_the_edge": "the same", "proton's_over_deuteron's_in_r²SCAN": 2.0}, "300 °C": {"log10_of_D_in_cm²/s": {"r²SCAN": -12.1, "HSE06": -12.0, "DD-PBE0": -12.1, "HISS": -12.6, "HSE06, relaxed": -12.0}, "range_in_decades": 0.6, "log10_of_D_at_the_edge": "the same", "proton's_over_deuteron's_in_r²SCAN": 1.7}, "400 °C": {"log10_of_D_in_cm²/s": {"r²SCAN": -10.5, "HSE06": -10.5, "DD-PBE0": -10.5, "HISS": -10.9, "HSE06, relaxed": -10.4}, "range_in_decades": 0.5, "log10_of_D_at_the_edge": "the same", "proton's_over_deuteron's_in_r²SCAN": 1.6}}, "Arrhenius_fit_of_D": {"activation_energy_eV": {"r²SCAN": 1.21, "HSE06": 1.22, "DD-PBE0": 1.23, "HISS": 1.31, "HSE06, relaxed": 1.23}, "log10_of_D0_in_cm²/s": {"r²SCAN": -1.4, "HSE06": -1.3, "DD-PBE0": -1.3, "HISS": -1.1, "HSE06, relaxed": -1.1}}, "notes": ["The defect was undone at 60 minima of charge +1, and the film gained under 0.05 eV at each.", "At 1 of these sites and saddles the modes failed, or didn't suit a minimum or a saddle, so the others' stand in."], "run_times": ["rough r²SCAN relaxations of a search, in our DFT code, 66 runs (150 atoms): 37 to 309 s each on 4 vCPUs (AMD EPYC, AMD EPYC 9755, Intel Xeon).", "rough r²SCAN searches for saddles, from guesses or nudged elastic bands, with their descents, in our DFT code, 361 runs (151 atoms): 101 to 3,187 s each on 4 vCPUs (AMD EPYC, AMD EPYC 9755, Intel Xeon).", "r²SCAN relaxation and single point, in our DFT code, 6 runs (151 atoms): 175 to 433 s each on 8 vCPUs (AMD EPYC 9755, Intel Xeon).", "single points in HSE06, DD-PBE0, HISS, with the search for lower states, in our DFT code, 21 runs (151 atoms): 37 to 65 s each on one H100.", "HSE06 relaxation and single point, in our DFT code, 6 runs (151 atoms): 21 to 30 s each on one H100.", "the whole cell's rough r²SCAN force constants, by finite differences, in our DFT code, 21 runs (151 atoms): 106 to 160 s each on one H100.", "r²SCAN saddle search and single point, in our DFT code, 15 runs (151 atoms): 227 to 428 s each on 8 vCPUs (AMD EPYC, AMD EPYC 9755, Intel Xeon).", "HSE06 saddle search and single point, in our DFT code, 15 runs (151 atoms): 28 to 60 s each on one H100.", "the molecule H₂ in each method, in our DFT code (2 atoms): 56 s on one H200."]}